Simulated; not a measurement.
{"formula": "K2LiTaO4", "space_group": "I-4", "property": "relaxed structure and formation energy", "method": {"name": "r²SCAN", "program": "dft", "known_error": "On oxides and halides in our tests, it missed measured formation enthalpies by 0.07 eV per atom and volumes by 1% on average. Its competing phases and elements may have used any of our builds. Put on one zero, their energies agreed within 0.13 meV per atom in nine of ten, but about one magnetic run in fifty ended in another state."}, "notes": ["A learned potential took the relaxation's first steps, and DFT finished it. No distortion of lower symmetry was looked for, except any that an order of spins or orbitals brings, so the crystal may be unstable against one.", "The values with spin–orbit coupling rest on a further run, with no atom moved. All the others leave it out.", "The hull is built from a list of measured and predicted phases of these elements, in the same method. Most of those were relaxed by a learned potential and then loosely by DFT, which in a few left the potential's cell as it was.", "In our tests the cohesive energies of 22 transition metals missed by 0.4 eV per atom on average, and a compound carries its elements' errors in proportion.", "A label such as K1 counts that element's sites, in the structure's order.", "The formation energy is relative to bcc K, bcc Li, bcc Ta and O₂ molecules.", "Our list of phases has no other structure of this formula, so none was compared.", "In a wide-gap oxide of Ti, V, Nb, Ta, Mo or W, the gap in r²SCAN is typically 0 to 15% below the measured edge of absorption, by our tests."], "values": {"formation_energy_eV_per_atom": -2.504, "energy_above_hull_meV_per_atom": 39, "cohesive_energy_eV_per_atom": 5.33, "band_gap_eV": 4.99, "gap_is_direct": false, "least_direct_gap_eV": 5.0, "density_g_per_cm3": 4.21, "volume_Å3_per_atom": 16.28, "magnetic_order": "none", "formation_energy_with_spin_orbit_eV_per_atom": -2.503, "band_gap_with_spin_orbit_eV": 4.98, "least_direct_gap_with_spin_orbit_eV": 4.98, "dimensions_of_bonding": 3, "is_polar": false, "nearest_neighbours_Å": {"Ta–O": 1.86, "Li–O": 1.99, "K–O": 2.64}, "neighbours": {"K1": "8 O (4 at 2.64 and 4 at 3.45 Å) [4 more O at 4.04 Å]", "K2": "8 O (4 at 2.82 and 4 at 3.23 Å)", "Li": "4 O at 1.99 Å [LiO₄ tetrahedron, angles 102 to 126°]", "Ta": "4 O at 1.86 Å [TaO₄ tetrahedron]", "O": "1 Ta at 1.86 Å, 1 Li at 1.99 Å and 4 K (2 at 2.64 to 2.82 and 2 at 3.23 to 3.45 Å)"}, "shortest_distances_of_other_pairs_Å": {"K–K": 3.49, "K–Li": 3.49, "K–Ta": 3.49, "Li–Ta": 3.49}, "lowest_mixture_of_other_formulas": [{"formula": "K3TaO4", "space_group": "P-1", "share_of_atoms": 0.667, "formation_energy_eV_per_atom": -2.459, "structure_is_by_analogy": true}, {"formula": "Li3TaO4", "space_group": "C2/c", "share_of_atoms": 0.333, "formation_energy_eV_per_atom": -2.71, "structure_is_from": "the Materials Project"}], "energy_above_that_mixture_meV_per_atom": 39}, "structure": {"cell": {"a": 5.805, "c": 7.73}, "sites": [["K", "2a", 0, 0, 0], ["K", "2c", 0, 0.5, 0.25], ["Li", "2b", 0, 0, 0.5], ["Ta", "2d", 0, 0.5, 0.75], ["O", "8g", 0.1386, 0.2728, 0.617]], "relaxed_in": "r²SCAN", "before_relaxation": {"source": "a calculated one from the Alexandria database", "space_group": "I-4", "cell": {"a": 5.81, "c": 8.189}, "sites": [["K", "2a", 0, 0, 0], ["K", "2c", 0, 0.5, 0.25], ["Li", "2b", 0, 0, 0.5], ["Ta", "2d", 0, 0.5, 0.75], ["O", "8g", 0.1389, 0.2706, 0.6226]]}}, "notes_on_the_results": {"notes": ["Through its 4 O, Li shares corners with 4 Ta. Through its 4 O, Ta shares corners with 4 Li. That count leaves out K.", "No moments survive from a start with parallel spins.", "The band gap is indirect, from a point near k = (0.62, 0.37, 0) to Γ. The least direct gap lies at Γ. Here k is in the reciprocal axes of the conventional cell."]}, "run_times": {"relaxation_and_ground_state": ["The learned potential PET-MAD, first guess at the structure, which DFT may not use (8 atoms): 14 s on 4 vCPUs (AMD EPYC).", "r²SCAN single point, 3 runs (8 atoms): from 7 s (4×4×4 k-mesh) to 19 s (7×7×7 k-mesh) on 4 vCPUs (Intel Xeon), summing to 40 s.", "r²SCAN relaxation (8 atoms, 4×4×4 k-mesh, 6 steps): 11 s on 4 vCPUs (Intel Xeon).", "r²SCAN single point with band energies, 2 runs (8 atoms, 4×4×4 k-mesh): 9 s (bands at 21 k-points) and 11 s (bands at 74 k-points) on 4 vCPUs (Intel Xeon).", "r²SCAN+SOC single point with band energies (8 atoms, 4×4×4 k-mesh, bands at 10 k-points): 17 s on 4 vCPUs (Intel Xeon).", "Together these used 6.8 vCPU-minutes."]}}